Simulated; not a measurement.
{"series": "Loss of I from SnIₙ as a radical, in the gas", "what_changes": "the number of ligands, n", "about": "These values are gathered from the members' own records, and the series may have further members that aren't given here. A pair of members is compared in the methods that have both. The methods disagree on it if two put it in opposite orders, each by more than any stated margin, and it's otherwise too close to tell if one is within that margin. Signs are counted likewise. A percentage is null where the mean size is within the margin. Agreement between methods doesn't show that they're right.", "quantities": [{"quantity": "the reaction's enthalpy at 298 K, in kJ/mol", "methods_and_checks": ["Single points, in Gaussian bases, on PBE0-D3(BJ) structures, with shared vibrational and spin–orbit terms. CCSD(T) is in a triple-zeta basis, with MP2's correction to quadruple zeta. A member may never have been made. The check that follows covers only the members that are marked as within it. On 36 measured main-group bond enthalpies (nearly all to H, halogens or alkyls, and none of them to Ga or In), ωB97M-V is off by a mean of 10 kJ/mol (3.1%), and passes the marks that were set beforehand."], "members": [{"member": "SnI4", "note": "It's within the check.", "ωB97M-V": 210.1, "PBE0-D3(BJ)": 215.6, "r²SCAN-D4": 205.4, "ωB97M(2)": 227.6, "CCSD(T)": 221.4}, {"member": "SnI3", "note": "It's within the check.", "ωB97M-V": 92.3, "PBE0-D3(BJ)": 111.4, "r²SCAN-D4": 114.9, "ωB97M(2)": 98.2, "CCSD(T)": 91.0}, {"member": "SnI2", "note": "It's within the check. SnI has a degenerate ground state, whose spin–orbit lowering (about 15 kJ/mol to first order) is treated only roughly, and may be missed in part or wholly. Every method shares that error.", "ωB97M-V": 237.9, "PBE0-D3(BJ)": 256.8, "r²SCAN-D4": 255.4, "ωB97M(2)": 253.5, "CCSD(T)": 250.0}, {"member": "SnI", "note": "It's within the check. SnI has a degenerate ground state, whose spin–orbit lowering (about 15 kJ/mol to first order) is treated only roughly, and may be missed in part or wholly. Every method shares that error. Sn has a degenerate ground state, whose spin–orbit lowering (about 31 kJ/mol to first order) is treated only roughly, and may be missed in part or wholly. Every method shares that error.", "ωB97M-V": 240.4, "PBE0-D3(BJ)": 258.0, "r²SCAN-D4": 259.7, "ωB97M(2)": 251.2, "CCSD(T)": 246.7}], "agreement": {"margin": 4.0, "all methods": {"on_each_member's_sign": {"agree": 4, "disagree": 0}, "on_each_pair's_order": {"agree": 5, "disagree": 0, "too_close_to_tell": 1}}, "PBE0-D3(BJ) against ωB97M-V": {"on_each_member's_sign": {"agree": 4, "disagree": 0}, "on_each_pair's_order": {"agree": 5, "disagree": 0, "too_close_to_tell": 1}, "mean_difference": 15.3, "mean_absolute_difference_as_percent_of_the_mean_size": 7.8, "mean_absolute_difference_in_changes_between_members_as_percent_of_their_mean_size": 8.9}, "r²SCAN-D4 against ωB97M-V": {"on_each_member's_sign": {"agree": 4, "disagree": 0}, "on_each_pair's_order": {"agree": 5, "disagree": 0, "too_close_to_tell": 1}, "mean_difference": 13.7, "mean_absolute_difference_as_percent_of_the_mean_size": 8.2, "mean_absolute_difference_in_changes_between_members_as_percent_of_their_mean_size": 17.7}, "ωB97M(2) against ωB97M-V": {"on_each_member's_sign": {"agree": 4, "disagree": 0}, "on_each_pair's_order": {"agree": 5, "disagree": 0, "too_close_to_tell": 1}, "mean_difference": 12.4, "mean_absolute_difference_as_percent_of_the_mean_size": 6.4, "mean_absolute_difference_in_changes_between_members_as_percent_of_their_mean_size": 8.4}, "CCSD(T) against ωB97M-V": {"on_each_member's_sign": {"agree": 4, "disagree": 0}, "on_each_pair's_order": {"agree": 5, "disagree": 0, "too_close_to_tell": 1}, "mean_difference": 7.1, "mean_absolute_difference_as_percent_of_the_mean_size": 4.0, "mean_absolute_difference_in_changes_between_members_as_percent_of_their_mean_size": 9.6}}}, {"quantity": "the length of the bond that breaks, in Å", "methods_and_checks": ["Relaxed in PBE0-D3(BJ), in the DFT code. On 33 measured gas-phase bond lengths, PBE0-D3(BJ) is off by a mean of 0.009 Å (0.5%), and passes the marks that were set beforehand."], "members": [{"member": "SnI4", "PBE0-D3(BJ)": 2.667}, {"member": "SnI3", "PBE0-D3(BJ)": 2.709}, {"member": "SnI2", "PBE0-D3(BJ)": 2.729}, {"member": "SnI", "PBE0-D3(BJ)": 2.717}]}]}